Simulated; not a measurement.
{"formula": "CsRb2Hg2Br7", "space_group": "I4/mmm", "property": "relaxed structure and formation energy", "method": {"name": "r²SCAN+rVV10", "program": "dft"}, "notes": ["A learned potential took the relaxation's first steps, and DFT finished it. No distortion of lower symmetry was looked for, except any that an order of spins or orbitals brings, so the crystal may be unstable against one.", "The values with spin–orbit coupling rest on a further run, with no atom moved. All the others leave it out.", "The hull is built from a list of measured and predicted phases of these elements, in the same method. Most of those were relaxed by a learned potential and then loosely by DFT, which in a few left the potential's cell as it was.", "A label such as Br1 counts that element's sites, in the structure's order.", "The formation energy is relative to bcc Cs, bcc Rb, solid Hg and solid Br₂.", "Our list of phases has no other structure of this formula, so none was compared."], "caution": "Some of these results are doubtful; see the notes after them.", "structure": {"cell": {"a": 5.558, "c": 27.622}, "sites": [["Cs", "2a", 0, 0, 0], ["Rb", "4e", 0, 0, 0.1773], ["Hg", "4e", 0, 0, 0.3976], ["Br", "2b", 0, 0, 0.5], ["Br", "4e", 0, 0, 0.2995], ["Br", "8g", 0, 0.5, 0.0967]], "relaxed_in": "r²SCAN+rVV10", "before_relaxation": {"source": "a calculated one from the Alexandria database", "space_group": "I4/mmm", "cell": {"a": 5.71, "c": 28.151}, "sites": [["Cs", "2a", 0, 0, 0], ["Rb", "4e", 0, 0, 0.1773], ["Hg", "4e", 0, 0, 0.3981], ["Br", "2b", 0, 0, 0.5], ["Br", "4e", 0, 0, 0.3006], ["Br", "8g", 0, 0.5, 0.0977]]}}, "values": {"formation_energy_eV_per_atom": -1.286, "energy_above_hull_meV_per_atom": 24, "cohesive_energy_eV_per_atom": 2.48, "band_gap_eV": 0.31, "gap_is_direct": false, "least_direct_gap_eV": 1.31, "density_g_per_cm3": 4.92, "volume_Å3_per_atom": 35.55, "magnetic_order": "none", "formation_energy_with_spin_orbit_eV_per_atom": -1.281, "band_gap_with_spin_orbit_eV": 0.26, "least_direct_gap_with_spin_orbit_eV": 1.16, "dimensions_of_bonding": 3, "is_polar": false, "nearest_neighbours_Å": {"Hg–Br": 2.71, "Rb–Br": 3.38, "Cs–Br": 3.86}, "neighbours": {"Cs": "12 Br (8 at 3.86 and 4 at 3.93 Å) [CsBr₁₂ cuboctahedron]", "Rb": "9 Br (1 at 3.38, 4 at 3.56 and 4 at 3.98 Å)", "Hg": "6 Br (1 at 2.71, 4 at 2.78 and 1 at 2.83 Å) [HgBr₆ octahedron, angles 87 to 93°]", "Br1": "2 Hg at 2.83 Å (180° apart) and 4 Cs at 3.93 Å", "Br2": "1 Hg at 2.71 Å and 5 Rb (1 at 3.38 and 4 at 3.98 Å)", "Br3": "2 Hg at 2.78 Å (174° apart), 2 Rb at 3.56 Å and 2 Cs at 3.86 Å"}, "lowest_mixture_of_other_formulas": [{"formula": "CsHgBr3", "space_group": "C2/c", "share_of_atoms": 0.417, "formation_energy_eV_per_atom": -1.186, "structure_is_from": "the Materials Project"}, {"formula": "Rb4HgBr6", "space_group": "R-3c", "share_of_atoms": 0.306, "formation_energy_eV_per_atom": -1.616, "structure_is_by_analogy": true}, {"formula": "RbHgBr3", "space_group": "Pnma", "share_of_atoms": 0.278, "formation_energy_eV_per_atom": -1.157, "structure_is_by_analogy": true}], "energy_above_that_mixture_meV_per_atom": 24}, "notes_on_the_results": {"notes": ["With a gap as narrow as this crystal's, r²SCAN+rVV10 can put the wrong valley lowest, as it does in Ge.", "Through its 6 Br, Hg shares corners with 5 Hg (Hg–Br–Hg 174 to 180°). That count leaves out Cs and Rb.", "No moments survive from a start with parallel spins.", "The band gap is indirect, from the zone-boundary point k = (0.5, 0.5, 0.5) to Γ. The least direct gap lies at Γ. Here k is in the reciprocal axes of the conventional cell.", "In r²SCAN+rVV10, a gap as narrow as this crystal's is often half the real one, or less."], "on_the_method": {"known_error": "On compounds with a large volume per atom in our tests, it missed measured formation enthalpies by 0.06 eV per atom and volumes by 1.7% on average. Its competing phases and elements may have used any of our builds. Put on one zero, their energies agreed within 0.13 meV per atom in nine of ten, but about one magnetic run in fifty ended in another state."}}, "run_times": {"relaxation_and_ground_state": ["The learned potential PET-MAD, first guess at the structure, which DFT may not use (12 atoms): 11 s on 4 vCPUs (AMD EPYC).", "r²SCAN+rVV10 single point, 3 runs (12 atoms): from 14 s (25 k-points) to 34 s (200 k-points) on 4 vCPUs (Intel Xeon), summing to 65 s.", "r²SCAN+rVV10 relaxation, 2 runs (12 atoms): 6 s (100 k-points, 2 steps) and 20 s (75 k-points, 8 steps) on 16 vCPUs (Intel Xeon).", "r²SCAN+rVV10 single point with band energies (12 atoms, 64 k-points, bands at 46 k-points): 12 s on 16 vCPUs (Intel Xeon).", "r²SCAN+rVV10 single point with band energies (12 atoms, 64 k-points, bands at 16 k-points): 25 s on 4 vCPUs (Intel Xeon).", "r²SCAN+rVV10+SOC single point with band energies (12 atoms, 25 k-points, bands at 8 k-points): 11 s on 16 vCPUs (Intel Xeon).", "Together these used 20 vCPU-minutes."]}}